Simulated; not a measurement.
{"formula": "BaMgS2", "space_group": "Cmcm", "property": "refractive index and optical absorption", "method": {"name": "r²SCAN+rVV10 by independent particles, moved to HSE06's gap, without excitons, local fields, phonons or spin–orbit coupling", "program": "dft", "known_error": "In our tests on 54 crystals with direct gaps over 1.2 eV, it missed the refractive index measured below the gap by 3% on average, while Abbe numbers were about a quarter too high, and absorption near the edge was often only half the measured."}, "notes": ["The onsets share the error of HSE06's gap. In our tests on 150 semiconductors to which it gave 1 to 4 eV, HSE06 missed the measured gap by 0.3 eV on average, and was up to about 1 eV too narrow in ionic ones.", "Coordinates of k are in the reciprocal axes of the conventional cell.", "The remaining notes are on the crystal's structure and ground state.", "The gap in r²SCAN+rVV10 is typically 20 to 30% too narrow, by our tests."], "structure": {"cell": {"a": 4.136, "b": 14.124, "c": 7.123}, "sites": [["Ba", "4c", 0, 0.3798, 0.25], ["Mg", "4c", 0, 0.1153, 0.25], ["S", "4a", 0, 0, 0], ["S", "4c", 0, 0.7077, 0.25]], "relaxed_in": "r²SCAN+rVV10", "starting_structure": "a calculated one, made by putting other elements into a structure from the Materials Project or the Crystallography Open Database and relaxing it with the learned potential PET-OMat"}, "values": {"refractive_index_at_long_wavelengths": 2.1, "electronic_permittivity": 4.41, "refractive_index_at_589_nm": 2.17, "refractive_index_at_589_nm_by_polarisation": {"along a": 2.18, "along b": 2.18, "along c": 2.15}, "birefringence_at_long_wavelengths": 0.038, "birefringence_at_589_nm": 0.04, "abbe_number": 21, "onset_of_direct_absorption_at_1_per_μm_eV": 4.14, "onset_above_band_gap_eV": 0.92, "onset_of_direct_absorption_at_10_per_μm_eV": 4.8, "direct_absorption_at_589_nm_per_μm": 0, "efficiency_of_an_ideal_solar_cell_0.5_μm_thick_by_direct_absorption_percent": 0.1}, "ground_state": {"method": "r²SCAN+rVV10", "program": "dft", "energy_above_hull_meV_per_atom": 23, "magnetic_order": "none"}, "notes_on_the_results": {"notes": ["Every transition is moved up by 0.60 eV, which makes the least direct gap 3.36 eV, as in HSE06. The band gap in HSE06 is 3.22 eV, and without phonons nothing is absorbed between the two.", "The transition across r²SCAN+rVV10's least direct gap, at the zone-boundary point k = (0, 1, 0), is weak: its Kane energy 2|p|²/m is 0.07 eV, as a mean over polarisations (0.00 along a, 0.00 along b and 0.20 along c). The first transition at that point whose mean Kane energy is 1 eV or more lies 1.33 eV higher.", "Direct absorption that is under 1 per μm, but can still matter in a thick piece, begins at the least direct gap of 3.36 eV.", "Some polarisation reaches 1 per μm at 4.05 eV, and at 4.29 eV all of them do, a spread of 0.24 eV. By axis, it is first reached at 4.13 eV along a, 4.29 eV along b and 4.05 eV along c.", "Up to 10 eV, the mean ε₂, smoothed by 0.1 eV, has a peak of 8.7 at 6.9 eV.", "The remaining notes are on the crystal's structure and ground state.", "Another structure of this formula, one from OQMD in space group Pmmn, lies 5 meV per atom below the crystal."]}, "run_times": {"this_property": ["HSE06 single point (8 atoms, 48 k-points): 10 s on 16 vCPUs (AMD EPYC).", "r²SCAN+rVV10 single point with independent-particle optics (8 atoms, 80 k-points, 81 bands, k·p interpolation between the k-points): 34 s on 4 vCPUs (AMD EPYC).", "r²SCAN+rVV10 single point with independent-particle optics (8 atoms, 80 k-points, 1 k-point for the optics, 27 empty bands): 18 s on 4 vCPUs (AMD EPYC).", "Together these used 6.1 vCPU-minutes."]}}